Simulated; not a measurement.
{"material": "NbNi₃ on β-Ga₂O₃(001)", "family": "contacts to zinc oxide and gallium oxide", "design": {"semiconductor": "beta-Ga2O3", "face": "(001)", "contact": "NbNi3"}, "name": "NbNi₃ on β-Ga₂O₃(001)", "semiconductor": "beta-Ga2O3", "semiconductor_face": "(001)", "contact": "NbNi3", "contact_structure": "relaxed from COD 1522733", "contact_space_group": "Pmmn", "spin": "none, so any magnetic order is left out", "terminating_element": null, "segregated_element": null, "method": "Periodic cells of alternating semiconductor and contact, each with two interfaces and its own orientation of the contact, which takes the strain. The learned potential PET-MAD chose each cell's endings and arrangement. The DFT code then relaxed all but the semiconductor's middle in r²SCAN (PAW, 480 eV). A barrier joins r²SCAN's Fermi level to the bulk's HSE06 band edges through the electrostatic potential in that middle. It and the interface energy are means of the cell's two interfaces. The interface energy is against the bulk semiconductor and the strained contact, whose strain energy is the learned potential's, at the chemical potentials given, which are in the middle of any range that is left free, and against the pure element for any added atoms. That with no reservoir has each cell at the potentials that favour it least, of those that the two crystals allow. A relaxation has settled once its forces are under 0.12 eV/Å and the next step promises under 0.03 eV, or once they are under 0.35 eV/Å and two steps have gained under 0.03 eV.", "check_against_measurements": {"summary": "This method failed its comparison with measurements on such contacts. Against published electron barriers of 28 contacts on ZnO and β-Ga₂O₃, it was 0.57 eV off (root mean square), and 0.28 eV too low on average. The difference between two contacts was 0.75 eV off, which is worse than the 0.25 eV of predicting none, as it makes barriers vary with the metal far more than measured ones do. Compounds and interface energies are unchecked. That comparison came before the search was made to favour stoichiometric faces, and a rerun of most of its cases was still worse than predicting none. The calculated gaps of ZnO and β-Ga₂O₃ are only 2.50 and 4.19 eV, against a measured 3.35 (as quoted in Allen's thesis, University of Canterbury, 2008) and 4.88 (as quoted by Mock et al., Physical Review B 96, 245205, 2017), so hole barriers are probably too low. So these values are this method's, and aren't known to be a real contact's.", "properties": {}}, "notes": ["every interface is clean and at 0 K; the search lets the outer 3 to 4 Å of each crystal mix, which for a reactive metal can take up most or all of the contact, as that may be only 11 Å thick", "the search is short and can miss the lowest arrangement, and the barriers have no image lowering or band bending", "the k-mesh is shifted to leave out the zone's centre, so states at a band's very edge aren't sampled; a negative barrier means that the Fermi level lies in the band, and its size is rough", "in choosing the cells, any more or less O than a stoichiometric face has was priced at whichever end of the semiconductor's range of chemical potentials favours it least"], "caution": "Some of these results are doubtful; see the notes after them.", "electron_barrier_eV": 0.29, "hole_barrier_eV": 3.89, "hse06_band_gap_eV": 4.19, "interface_energy_J_per_m2": 1.66, "interface_energy_with_no_reservoir_J_per_m2": 1.86, "values_are": "means over the cells", "cells_without_a_result": 0, "barrier_standard_error_eV": 0.14, "barrier_standard_error_is": "from the 0.27 eV by which such a contact's cells usually scatter", "chemical_potentials_against_the_elements_eV": {"Ga": -2.61, "O": -1.74, "Nb": -0.56, "Ni": -0.19}, "cells": [{"contact_face": "(010)", "contact_strains_percent": [2.4, -4.4], "area_angstrom2": 74.5, "formula": "Ga64Nb28Ni76O96", "electron_barrier_eV": 0.26, "hole_barrier_eV": 3.93, "interface_energy_J_per_m2": 1.66, "rough_electron_barriers_at_the_semiconductors_upper_and_lower_faces_from_the_field_in_its_middle_eV": [0.19, 0.33], "k_mesh": [4, 2, 1], "largest_force_eV_per_angstrom": 0.087, "relaxation_settled": true, "thickest_mixed_layer_angstrom": 0.0, "contact_atoms": 104, "contact_atoms_over_3.6_angstrom_from_the_semiconductors": 72, "structure_from_the_learned_potential": {"lattice_angstrom": [[-6.077, 0.0, 0.0], [0.0, -12.256, 0.0], [1.449, -3.528, 39.92]], "species": ["Ni", "Ni", "Nb", "Ni", "Nb", "Nb", "Ni", "Nb", "Ni", "Ni", "Ni", "Ni", "Ni", "Ni", "Ni", "Ni", "Nb", "Nb", "Ni", "Ni", "Ni", "Nb", "Nb", "Ni", "O", "O", "O", "O", "Ga", "Ga", "Ga", "Ga", "O", "O", "O", "O", "Ga", "Ga", "Ga", "Ga", "O", "O", "O", "O", "O", "O", "O", "O", "Ga", "Ga", "Ga", "Ga", "O", "O", "O", "O", "Ga", "Ga", "Ga", "Ga", "O", "O", "O", "O", "O", "O", "O", "O", "Ga", "Ga", "Ga", "Ga", "O", "O", "O", "O", "Ga", "Ga", "Ga", "Ga", "O", "O", "O", "O", "O", "O", "O", "O", "Ga", "Ga", "Ga", "Ga", "O", "O", "O", "O", "Ga", "Ga", "Ga", "Ga", "O", "O", "O", "O", "O", "O", "O", "O", "Ga", "Ga", "Ga", "Ga", "O", "O", "O", "O", "Ga", "Ga", "Ga", "Ga", "O", "O", "O", "O", "O", "O", "O", "O", "Ga", "Ga", "Ga", "Ga", "O", "O", "O", "O", "Ga", "Ga", "Ga", "Ga", "O", "O", "O", "O", "O", "O", "O", "O", "Ga", "Ga", "Ga", "Ga", "O", "O", "O", "O", "Ga", "Ga", "Ga", "Ga", "O", "O", "O", "O", "O", "O", "O", "O", "Ga", "Ga", "Ga", "Ga", "O", "O", "O", "O", "Ga", "Ga", "Ga", "Ga", "O", "O", "O", "O", "Ni", "Ni", "Nb", "Ni", "Nb", "Nb", "Nb", "Ni", "Ni", "Ni", "Ni", "Ni", "Ni", "Ni", "Ni", "Ni", "Nb", "Nb", "Nb", "Ni", "Ni", "Ni", "Nb", "Ni", "Ni", "Ni", "Ni", "Ni", "Ni", "Ni", "Ni", "Ni", "Ni", "Ni", "Ni", "Ni", "Nb", "Nb", "Nb", "Nb", "Ni", "Ni", "Ni", "Ni", "Ni", "Ni", "Ni", "Ni", "Ni", "Ni", "Ni", "Ni", "Nb", "Nb", "Nb", "Nb", "Ni", "Ni", "Ni", "Ni", "Ni", "Ni", "Ni", "Ni", "Ni", "Ni", "Ni", "Ni", "Nb", "Nb", "Nb", "Nb", "Ni", "Ni", "Ni", "Ni", "Ni", "Ni", "Ni", "Ni"], "cartesian_positions_angstrom": [[-0.571, -7.33, -14.826], [-0.676, -1.218, -14.811], [-1.124, -10.84, -14.797], [-3.626, -4.205, -14.788], [-4.184, -1.701, -14.782], [-4.09, -7.853, -14.781], [-3.646, -10.357, -14.787], [-1.089, -4.688, -14.762], [-5.022, -5.731, -13.668], [-2.702, -0.124, -13.625], [-5.177, -11.862, -13.621], [-2.516, -6.32, -13.6], [-5.601, -9.36, -13.489], [-5.606, -3.16, -13.384], [-2.185, -2.661, -13.325], [-1.997, -8.765, -13.313], [-0.681, -0.968, -12.334], [-0.348, -7.122, -12.3], [-1.064, -4.643, -12.256], [-1.164, -10.756, -12.248], [-3.987, -7.663, -12.18], [-3.69, -10.504, -12.167], [-3.601, -4.489, -12.144], [-4.225, -1.378, -12.035], [-4.303, -11.999, -10.777], [-1.301, -12.119, -10.752], [-3.259, -5.979, -10.722], [-0.223, -5.953, -10.709], [-1.565, -8.837, -10.401], [-5.936, -2.71, -10.408], [-2.899, -2.527, -10.341], [-4.702, -8.733, -10.229], [-4.455, -3.848, -10.093], [-3.095, -9.91, -10.011], [-1.484, -3.737, -9.967], [-0.042, -9.898, -9.842], [-5.958, -11.771, -9.443], [-1.659, -5.644, -9.445], [-4.646, -5.658, -9.39], [-2.956, -11.765, -9.38], [-1.62, -7.569, -8.894], [-5.969, -1.433, -8.873], [-2.948, -1.406, -8.854], [-4.638, -7.544, -8.79], [-0.057, -5.498, -8.122], [-1.47, -11.631, -8.119], [-4.504, -11.623, -8.104], [-3.084, -5.495, -8.099], [-1.479, -1.306, -7.431], [-3.058, -7.437, -7.425], [-4.544, -1.31, -7.427], [-0.036, -7.426, -7.414], [-4.557, -3.22, -7.206], [-3.039, -9.346, -7.182], [-1.514, -3.203, -7.16], [-0.004, -9.323, -7.116], [-0.001, -4.169, -6.794], [-1.517, -10.296, -6.788], [-3.036, -4.154, -6.784], [-4.56, -10.287, -6.777], [-4.571, -7.058, -6.274], [-3.024, -0.956, -6.291], [-1.54, -7.059, -6.283], [0.018, -0.934, -6.281], [-4.556, -10.784, -5.034], [-3.039, -4.642, -5.038], [-1.523, -10.783, -5.039], [0.002, -4.645, -5.042], [-4.557, -7.505, -4.484], [-3.038, -1.377, -4.484], [-1.519, -7.505, -4.484], [0.0, -1.377, -4.484], [-4.557, -2.371, -4.196], [-3.038, -8.498, -4.196], [-1.519, -2.371, -4.196], [0.0, -8.498, -4.196], [-4.557, -4.28, -3.866], [-3.038, -10.408, -3.866], [-1.519, -4.28, -3.866], [0.0, -10.408, -3.866], [-4.557, -6.171, -3.178], [-3.038, -0.043, -3.178], [-1.519, -6.171, -3.178], [0.0, -0.043, -3.178], [-4.557, -10.242, -2.462], [-3.038, -4.115, -2.462], [-1.519, -10.242, -2.462], [0.0, -4.115, -2.462], [-4.557, -12.133, -1.775], [-3.038, -6.005, -1.775], [-1.519, -12.133, -1.775], [0.0, -6.005, -1.775], [-4.557, -1.787, -1.445], [-3.038, -7.915, -1.445], [-1.519, -1.787, -1.445], [0.0, -7.915, -1.445], [-4.557, -8.908, -1.156], [-3.038, -2.78, -1.156], [-1.519, -8.908, -1.156], [0.0, -2.78, -1.156], [-4.557, -5.652, -0.616], [-3.038, -11.78, -0.616], [-1.519, -5.652, -0.616], [0.0, -11.78, -0.616], [-4.557, -9.376, 0.616], [-3.038, -3.248, 0.616], [-1.519, -9.376, 0.616], [0.0, -3.248, 0.616], [-4.557, -6.119, 1.156], [-3.038, -12.247, 1.156], [-1.519, -6.119, 1.156], [0.0, -12.247, 1.156], [-4.557, -0.985, 1.445], [-3.038, -7.113, 1.445], [-1.519, -0.985, 1.445], [0.0, -7.113, 1.445], [-4.557, -2.894, 1.775], [-3.038, -9.022, 1.775], [-1.519, -2.894, 1.775], [0.0, -9.022, 1.775], [-4.557, -4.785, 2.462], [-3.038, -10.913, 2.462], [-1.519, -4.785, 2.462], [0.0, -10.913, 2.462], [-4.557, -8.857, 3.178], [-3.038, -2.729, 3.178], [-1.519, -8.857, 3.178], [0.0, -2.729, 3.178], [-4.557, -10.747, 3.866], [-3.038, -4.619, 3.866], [-1.519, -10.747, 3.866], [0.0, -4.619, 3.866], [-4.557, -0.401, 4.196], [-3.038, -6.529, 4.196], [-1.519, -0.401, 4.196], [0.0, -6.529, 4.196], [-4.557, -7.522, 4.484], [-3.038, -1.394, 4.484], [-1.519, -7.522, 4.484], [0.0, -1.394, 4.484], [-4.559, -4.262, 5.044], [-3.042, -10.363, 5.033], [-1.516, -4.255, 5.039], [0.003, -10.369, 5.036], [-4.546, -7.933, 6.301], [-3.055, -1.848, 6.277], [-1.506, -7.952, 6.288], [-0.007, -1.845, 6.273], [-3.034, -10.858, 6.775], [-6.076, -10.864, 6.781], [-1.517, -4.737, 6.785], [-4.555, -4.744, 6.794], [-1.522, -11.833, 7.099], [-3.032, -5.698, 7.156], [-4.554, -11.805, 7.182], [-0.0, -5.675, 7.227], [-1.542, -1.472, 7.408], [-4.578, -1.464, 7.418], [-6.065, -7.587, 7.438], [-3.008, -7.589, 7.44], [-6.03, -9.526, 8.102], [-1.548, -3.403, 8.104], [-3.003, -9.523, 8.105], [-4.595, -3.414, 8.121], [-0.054, -1.336, 8.807], [-3.138, -1.342, 8.835], [-1.409, -7.474, 8.881], [-4.495, -7.469, 8.905], [-4.487, -9.386, 9.375], [-0.08, -3.239, 9.388], [-1.432, -9.408, 9.451], [-3.131, -3.26, 9.449], [-1.548, -11.277, 9.804], [-2.947, -5.128, 9.9], [-4.625, -11.266, 10.053], [-5.934, -5.113, 10.188], [-3.077, -0.089, 10.265], [-0.126, -0.167, 10.297], [-1.376, -6.217, 10.366], [-4.367, -6.344, 10.42], [-1.667, -2.791, 10.622], [-2.921, -8.949, 10.667], [-4.78, -2.968, 10.728], [-5.891, -9.279, 10.741], [-6.005, -7.992, 12.088], [-5.409, -1.735, 12.079], [-5.102, -10.586, 12.236], [-2.756, -5.189, 12.228], [-2.4, -7.92, 12.249], [-1.94, -1.724, 12.251], [-5.279, -4.376, 12.255], [-2.55, -11.328, 12.373], [-4.34, -6.696, 13.34], [-0.482, -0.01, 13.42], [-0.704, -6.158, 13.438], [-3.627, -3.099, 13.564], [-1.142, -9.786, 13.588], [-4.102, -0.564, 13.638], [-1.174, -3.71, 13.617], [-3.706, -9.306, 13.71], [-2.755, -5.242, 14.757], [-5.701, -2.122, 14.777], [-5.772, -8.216, 14.789], [-5.265, -4.71, 14.788], [-2.242, -7.757, 14.827], [-2.134, -1.627, 14.827], [-2.642, -11.347, 14.867], [-5.24, -10.82, 14.864], [-0.593, -0.07, 16.129], [-3.679, -9.241, 16.172], [-0.661, -6.171, 16.085], [-3.66, -3.122, 16.107], [-4.18, -0.595, 16.152], [-1.148, -9.76, 16.164], [-4.233, -6.716, 16.105], [-1.165, -3.652, 16.124], [-5.654, -2.084, 17.39], [-2.612, -11.261, 17.426], [-5.674, -8.188, 17.398], [-2.633, -5.133, 17.382], [-5.168, -10.757, 17.426], [-2.142, -7.685, 17.406], [-5.176, -4.632, 17.388], [-2.124, -1.573, 17.408], [-4.193, -0.592, 18.686], [-1.158, -9.77, 18.693], [-4.204, -6.709, 18.672], [-1.159, -3.655, 18.673], [-0.624, -0.064, 18.704], [-3.668, -9.243, 18.709], [-0.632, -6.182, 18.684], [-3.668, -3.126, 18.684], [-5.238, -10.826, 19.976], [-2.203, -7.756, 19.968], [-5.245, -4.701, 19.96], [-2.203, -1.64, 19.968], [-5.733, -2.146, 19.966], [-2.693, -11.332, 19.98], [-5.734, -8.263, 19.974], [-2.7, -5.202, 19.958], [-0.625, -0.063, 21.247], [-3.661, -9.247, 21.243], [-0.633, -6.184, 21.242], [-3.67, -3.126, 21.24], [-4.195, -0.59, 21.26], [-1.154, -9.776, 21.262], [-4.199, -6.711, 21.257], [-1.164, -3.654, 21.251], [-5.663, -2.077, 22.534], [-2.609, -11.262, 22.544], [-5.658, -8.197, 22.539], [-2.635, -5.138, 22.534], [-5.16, -10.757, 22.53], [-2.13, -7.695, 22.539], [-5.18, -4.637, 22.53], [-2.132, -1.57, 22.537], [-4.188, -0.594, 23.808], [-1.134, -9.773, 23.804], [-4.205, -6.717, 23.81], [-1.178, -3.653, 23.788], [-0.611, -0.058, 23.829], [-3.646, -9.247, 23.79], [-0.653, -6.186, 23.832], [-3.68, -3.125, 23.801]]}, "structure_relaxed_in_r2scan": {"lattice_angstrom": [[-6.077, 0.0, 0.0], [0.0, -12.256, 0.0], [1.466, -3.488, 39.918]], "species": ["Ni", "Ni", "Nb", "Ni", "Nb", "Nb", "Ni", "Nb", "Ni", "Ni", "Ni", "Ni", "Ni", "Ni", "Ni", "Ni", "Nb", "Nb", "Ni", "Ni", "Ni", "Nb", "Nb", "Ni", "O", "O", "O", "O", "Ga", "Ga", "Ga", "Ga", "O", "O", "O", "O", "Ga", "Ga", "Ga", "Ga", "O", "O", "O", "O", "O", "O", "O", "O", "Ga", "Ga", "Ga", "Ga", "O", "O", "O", "O", "Ga", "Ga", "Ga", "Ga", "O", "O", "O", "O", "O", "O", "O", "O", "Ga", "Ga", "Ga", "Ga", "O", "O", "O", "O", "Ga", "Ga", "Ga", "Ga", "O", "O", "O", "O", "O", "O", "O", "O", "Ga", "Ga", "Ga", "Ga", "O", "O", "O", "O", "Ga", "Ga", "Ga", "Ga", "O", "O", "O", "O", "O", "O", "O", "O", "Ga", "Ga", "Ga", "Ga", "O", "O", "O", "O", "Ga", "Ga", "Ga", "Ga", "O", "O", "O", "O", "O", "O", "O", "O", "Ga", "Ga", "Ga", "Ga", "O", "O", "O", "O", "Ga", "Ga", "Ga", "Ga", "O", "O", "O", "O", "O", "O", "O", "O", "Ga", "Ga", "Ga", "Ga", "O", "O", "O", "O", "Ga", "Ga", "Ga", "Ga", "O", "O", "O", "O", "O", "O", "O", "O", "Ga", "Ga", "Ga", "Ga", "O", "O", "O", "O", "Ga", "Ga", "Ga", "Ga", "O", "O", "O", "O", "Ni", "Ni", "Nb", "Ni", "Nb", "Nb", "Nb", "Ni", "Ni", "Ni", "Ni", "Ni", "Ni", "Ni", "Ni", "Ni", "Nb", "Nb", "Nb", "Ni", "Ni", "Ni", "Nb", "Ni", "Ni", "Ni", "Ni", "Ni", "Ni", "Ni", "Ni", "Ni", "Ni", "Ni", "Ni", "Ni", "Nb", "Nb", "Nb", "Nb", "Ni", "Ni", "Ni", "Ni", "Ni", "Ni", "Ni", "Ni", "Ni", "Ni", "Ni", "Ni", "Nb", "Nb", "Nb", "Nb", "Ni", "Ni", "Ni", "Ni", "Ni", "Ni", "Ni", "Ni", "Ni", "Ni", "Ni", "Ni", "Nb", "Nb", "Nb", "Nb", "Ni", "Ni", "Ni", "Ni", "Ni", "Ni", "Ni", "Ni"], "cartesian_positions_angstrom": [[-0.602, -7.355, -14.845], [-0.671, -1.266, -14.821], [-1.135, -10.906, -14.825], [-3.658, -4.243, -14.786], [-4.19, -1.737, -14.789], [-4.125, -7.877, -14.826], [-3.669, -10.388, -14.81], [-1.105, -4.731, -14.749], [-5.046, -5.762, -13.655], [-2.75, -0.137, -13.624], [-5.192, -11.881, -13.634], [-2.567, -6.356, -13.61], [-5.633, -9.391, -13.519], [-5.64, -3.187, -13.402], [-2.192, -2.69, -13.351], [-2.049, -8.819, -13.498], [-0.725, -0.932, -12.359], [-0.425, -7.184, -12.302], [-1.054, -4.71, -12.263], [-1.257, -10.72, -12.262], [-4.021, -7.726, -12.206], [-3.736, -10.492, -12.174], [-3.611, -4.538, -12.157], [-4.266, -1.364, -12.017], [-4.321, -11.986, -10.738], [-1.295, -12.072, -10.738], [-3.238, -5.978, -10.684], [-0.215, -5.976, -10.689], [-1.511, -8.835, -10.343], [-5.94, -2.692, -10.434], [-2.89, -2.513, -10.381], [-4.699, -8.722, -10.208], [-4.462, -3.846, -10.128], [-3.078, -9.903, -10.008], [-1.473, -3.725, -9.979], [0.002, -9.895, -9.739], [-5.926, -11.764, -9.454], [-1.66, -5.63, -9.456], [-4.667, -5.657, -9.422], [-2.924, -11.761, -9.403], [-1.602, -7.557, -8.814], [-5.973, -1.42, -8.851], [-2.943, -1.404, -8.842], [-4.626, -7.531, -8.76], [-0.048, -5.475, -8.109], [-1.469, -11.62, -8.097], [-4.484, -11.621, -8.078], [-3.081, -5.474, -8.088], [-1.465, -1.288, -7.447], [-3.06, -7.403, -7.422], [-4.528, -1.286, -7.438], [-0.048, -7.402, -7.416], [-4.547, -3.195, -7.167], [-3.042, -9.317, -7.124], [-1.504, -3.182, -7.121], [-0.006, -9.295, -7.04], [0.01, -4.152, -6.796], [-1.52, -10.284, -6.789], [-3.026, -4.142, -6.79], [-4.562, -10.278, -6.78], [-4.576, -7.035, -6.253], [-3.012, -0.954, -6.274], [-1.543, -7.027, -6.252], [0.027, -0.93, -6.265], [-4.555, -10.769, -5.019], [-3.038, -4.619, -5.026], [-1.523, -10.768, -5.023], [0.004, -4.622, -5.029], [-4.557, -7.505, -4.484], [-3.038, -1.377, -4.484], [-1.519, -7.505, -4.484], [0.0, -1.377, -4.484], [-4.557, -2.371, -4.196], [-3.038, -8.498, -4.196], [-1.519, -2.371, -4.196], [0.0, -8.498, -4.196], [-4.557, -4.28, -3.866], [-3.038, -10.408, -3.866], [-1.519, -4.28, -3.866], [0.0, -10.408, -3.866], [-4.557, -6.171, -3.178], [-3.038, -0.043, -3.178], [-1.519, -6.171, -3.178], [0.0, -0.043, -3.178], [-4.557, -10.242, -2.462], [-3.038, -4.115, -2.462], [-1.519, -10.242, -2.462], [0.0, -4.115, -2.462], [-4.557, -12.133, -1.775], [-3.038, -6.005, -1.775], [-1.519, -12.133, -1.775], [0.0, -6.005, -1.775], [-4.557, -1.787, -1.445], [-3.038, -7.915, -1.445], [-1.519, -1.787, -1.445], [0.0, -7.915, -1.445], [-4.557, -8.908, -1.156], [-3.038, -2.78, -1.156], [-1.519, -8.908, -1.156], [0.0, -2.78, -1.156], [-4.557, -5.652, -0.616], [-3.038, -11.78, -0.616], [-1.519, -5.652, -0.616], [0.0, -11.78, -0.616], [-4.557, -9.376, 0.616], [-3.038, -3.248, 0.616], [-1.519, -9.376, 0.616], [0.0, -3.248, 0.616], [-4.557, -6.119, 1.156], [-3.038, -12.247, 1.156], [-1.519, -6.119, 1.156], [0.0, -12.247, 1.156], [-4.557, -0.985, 1.445], [-3.038, -7.113, 1.445], [-1.519, -0.985, 1.445], [0.0, -7.113, 1.445], [-4.557, -2.894, 1.775], [-3.038, -9.022, 1.775], [-1.519, -2.894, 1.775], [0.0, -9.022, 1.775], [-4.557, -4.785, 2.462], [-3.038, -10.913, 2.462], [-1.519, -4.785, 2.462], [0.0, -10.913, 2.462], [-4.557, -8.857, 3.178], [-3.038, -2.729, 3.178], [-1.519, -8.857, 3.178], [0.0, -2.729, 3.178], [-4.557, -10.747, 3.866], [-3.038, -4.619, 3.866], [-1.519, -10.747, 3.866], [0.0, -4.619, 3.866], [-4.557, -0.401, 4.196], [-3.038, -6.529, 4.196], [-1.519, -0.401, 4.196], [0.0, -6.529, 4.196], [-4.557, -7.522, 4.484], [-3.038, -1.394, 4.484], [-1.519, -7.522, 4.484], [0.0, -1.394, 4.484], [-4.558, -4.276, 5.03], [-3.043, -10.382, 5.016], [-1.518, -4.272, 5.024], [0.001, -10.387, 5.02], [-4.541, -7.933, 6.283], [-3.063, -1.858, 6.263], [-1.502, -7.954, 6.269], [-0.015, -1.864, 6.252], [-3.044, -10.872, 6.773], [-6.084, -10.876, 6.78], [-1.519, -4.743, 6.787], [-4.553, -4.745, 6.798], [-1.53, -11.854, 7.052], [-3.033, -5.706, 7.126], [-4.563, -11.831, 7.128], [0.002, -5.687, 7.172], [-1.553, -1.492, 7.42], [-4.59, -1.488, 7.431], [-6.058, -7.594, 7.447], [-3.001, -7.594, 7.456], [-6.03, -9.534, 8.075], [-1.561, -3.418, 8.095], [-3.01, -9.535, 8.073], [-4.6, -3.423, 8.114], [-0.058, -1.344, 8.76], [-3.141, -1.345, 8.826], [-1.429, -7.473, 8.834], [-4.507, -7.465, 8.874], [-4.477, -9.383, 9.381], [-0.106, -3.25, 9.404], [-1.429, -9.422, 9.429], [-3.15, -3.277, 9.478], [-1.546, -11.289, 9.778], [-2.979, -5.131, 9.965], [-4.62, -11.246, 10.043], [-5.973, -5.095, 10.186], [-3.082, -0.082, 10.283], [-0.122, -0.174, 10.279], [-1.387, -6.245, 10.4], [-4.418, -6.367, 10.471], [-1.663, -2.766, 10.598], [-2.923, -8.962, 10.603], [-4.79, -2.951, 10.716], [-5.919, -9.25, 10.698], [-6.032, -7.911, 12.021], [-5.375, -1.627, 12.003], [-5.195, -10.509, 12.247], [-2.755, -5.174, 12.271], [-2.426, -7.984, 12.231], [-1.878, -1.75, 12.285], [-5.265, -4.307, 12.292], [-2.577, -11.321, 12.397], [-4.314, -6.735, 13.357], [-0.495, -0.008, 13.488], [-0.691, -6.158, 13.48], [-3.597, -3.101, 13.6], [-1.167, -9.762, 13.583], [-4.109, -0.569, 13.639], [-1.188, -3.721, 13.644], [-3.704, -9.327, 13.716], [-2.738, -5.253, 14.791], [-5.688, -2.136, 14.776], [-5.754, -8.233, 14.777], [-5.24, -4.718, 14.792], [-2.228, -7.77, 14.829], [-2.134, -1.619, 14.854], [-2.638, -11.353, 14.893], [-5.222, -10.834, 14.881], [-0.582, -0.077, 16.114], [-3.672, -9.247, 16.17], [-0.64, -6.186, 16.067], [-3.645, -3.136, 16.113], [-4.167, -0.608, 16.16], [-1.136, -9.766, 16.161], [-4.218, -6.731, 16.097], [-1.146, -3.661, 16.134], [-5.637, -2.093, 17.392], [-2.594, -11.274, 17.428], [-5.653, -8.188, 17.396], [-2.612, -5.149, 17.39], [-5.149, -10.765, 17.426], [-2.123, -7.702, 17.398], [-5.157, -4.642, 17.381], [-2.098, -1.583, 17.408], [-4.184, -0.599, 18.682], [-1.154, -9.772, 18.689], [-4.195, -6.714, 18.662], [-1.148, -3.662, 18.667], [-0.619, -0.063, 18.704], [-3.667, -9.242, 18.715], [-0.624, -6.19, 18.68], [-3.666, -3.131, 18.687], [-5.253, -10.831, 19.974], [-2.203, -7.761, 19.97], [-5.254, -4.715, 19.96], [-2.211, -1.654, 19.967], [-5.734, -2.143, 19.962], [-2.699, -11.33, 19.978], [-5.736, -8.258, 19.975], [-2.697, -5.202, 19.955], [-0.617, -0.064, 21.243], [-3.663, -9.24, 21.237], [-0.63, -6.184, 21.245], [-3.67, -3.13, 21.235], [-4.19, -0.589, 21.262], [-1.149, -9.776, 21.268], [-4.192, -6.708, 21.255], [-1.16, -3.655, 21.254], [-5.654, -2.081, 22.524], [-2.595, -11.263, 22.532], [-5.641, -8.188, 22.54], [-2.623, -5.14, 22.53], [-5.145, -10.754, 22.526], [-2.12, -7.697, 22.542], [-5.172, -4.639, 22.53], [-2.122, -1.573, 22.535], [-4.192, -0.595, 23.796], [-1.128, -9.77, 23.801], [-4.202, -6.713, 23.815], [-1.176, -3.662, 23.78], [-0.608, -0.067, 23.824], [-3.645, -9.244, 23.802], [-0.644, -6.201, 23.86], [-3.671, -3.133, 23.803]]}}, {"contact_face": "(010)", "contact_strains_percent": [2.7, -4.7], "area_angstrom2": 55.9, "formula": "Ga48Nb18Ni48O72", "electron_barrier_eV": 0.38, "hole_barrier_eV": 3.8, "interface_energy_J_per_m2": 1.65, "k_mesh": [4, 4, 1], "largest_force_eV_per_angstrom": 0.104, "relaxation_settled": true, "thickest_mixed_layer_angstrom": 0.0, "contact_atoms": 66, "contact_atoms_over_3.6_angstrom_from_the_semiconductors": 42, "structure_from_the_learned_potential": {"lattice_angstrom": [[-1.519, 6.128, 0.0], [-9.115, 0.0, 0.0], [-0.277, 1.346, 37.483]], "species": ["Ni", "Ni", "Nb", "Ni", "Nb", "Nb", "Ni", "Ni", "Ni", "Ni", "Ni", "Ni", "Nb", "Ni", "Ni", "Nb", "Nb", "Ni", "O", "O", "O", "Ga", "Ga", "Ga", "O", "O", "O", "Ga", "Ga", "Ga", "O", "O", "O", "O", "O", "O", "Ga", "Ga", "Ga", "O", "O", "O", "Ga", "Ga", "Ga", "O", "O", "O", "O", "O", "O", "Ga", "Ga", "Ga", "O", "O", "O", "Ga", "Ga", "Ga", "O", "O", "O", "O", "O", "O", "Ga", "Ga", "Ga", "O", "O", "O", "Ga", "Ga", "Ga", "O", "O", "O", "O", "O", "O", "Ga", "Ga", "Ga", "O", "O", "O", "Ga", "Ga", "Ga", "O", "O", "O", "O", "O", "O", "Ga", "Ga", "Ga", "O", "O", "O", "Ga", "Ga", "Ga", "O", "O", "O", "O", "O", "O", "Ga", "Ga", "Ga", "O", "O", "O", "Ga", "Ga", "Ga", "O", "O", "O", "O", "O", "O", "Ga", "Ga", "Ga", "O", "O", "O", "Ga", "Ga", "Ga", "O", "O", "O", "Ni", "Nb", "Nb", "Ni", "Ni", "Nb", "Ni", "Ni", "Ni", "Ni", "Ni", "Ni", "Nb", "Ni", "Nb", "Nb", "Ni", "Ni", "Ni", "Ni", "Ni", "Ni", "Ni", "Ni", "Ni", "Ni", "Ni", "Nb", "Nb", "Nb", "Ni", "Ni", "Ni", "Ni", "Ni", "Ni", "Ni", "Ni", "Ni", "Nb", "Nb", "Nb", "Ni", "Ni", "Ni", "Ni", "Ni", "Ni"], "cartesian_positions_angstrom": [[-2.892, 3.294, -14.931], [-6.45, 5.335, -14.914], [-1.792, 0.871, -14.887], [-8.451, 1.264, -14.865], [-5.404, 2.947, -14.866], [-8.917, 4.967, -14.8], [-3.975, 1.157, -13.687], [-4.331, 4.936, -13.675], [-6.388, 0.887, -13.631], [-0.828, 2.894, -13.619], [-1.913, 5.18, -13.521], [-7.582, 3.144, -13.468], [-2.998, 2.984, -12.42], [-1.89, 0.736, -12.377], [-5.5, 2.964, -12.34], [-6.406, 5.35, -12.31], [-8.526, 1.086, -12.27], [-8.926, 4.797, -12.06], [-7.638, 0.121, -10.733], [-4.57, 0.094, -10.64], [-1.523, 0.111, -10.623], [-7.545, 3.465, -10.386], [-1.291, 3.552, -10.378], [-4.63, 3.48, -10.206], [-9.008, 2.234, -10.176], [-2.968, 2.465, -10.198], [-6.106, 2.35, -9.822], [-3.005, 0.511, -9.487], [-6.099, 0.483, -9.427], [-9.171, 0.428, -9.38], [-7.599, 4.693, -8.864], [-1.479, 4.651, -8.847], [-4.555, 4.7, -8.81], [-4.525, 0.65, -8.14], [-7.614, 0.61, -8.113], [-1.527, 0.629, -8.082], [-6.078, 4.832, -7.434], [-9.103, 4.81, -7.434], [-3.051, 4.816, -7.412], [-9.105, 2.9, -7.21], [-3.042, 2.908, -7.206], [-6.074, 2.929, -7.115], [-7.589, 1.952, -6.793], [-4.557, 1.952, -6.789], [-1.518, 1.978, -6.781], [-1.519, 5.162, -6.287], [-7.595, 5.201, -6.284], [-4.561, 5.198, -6.272], [-7.601, 1.476, -5.039], [-4.553, 1.477, -5.037], [-1.518, 1.49, -5.038], [-1.519, 4.751, -4.484], [-7.596, 4.751, -4.484], [-4.557, 4.751, -4.484], [-9.115, 3.757, -4.196], [-6.076, 3.757, -4.196], [-3.038, 3.757, -4.196], [-9.115, 1.848, -3.866], [-6.076, 1.848, -3.866], [-3.038, 1.848, -3.866], [-1.519, 6.085, -3.178], [-7.596, 6.085, -3.178], [-4.557, 6.085, -3.178], [-7.596, 2.013, -2.462], [-4.557, 2.013, -2.462], [-1.519, 2.013, -2.462], [-7.596, 0.123, -1.775], [-4.557, 0.123, -1.775], [-1.519, 0.123, -1.775], [-9.115, 4.341, -1.445], [-6.076, 4.341, -1.445], [-3.038, 4.341, -1.445], [-7.596, 3.348, -1.156], [-4.557, 3.348, -1.156], [-1.519, 3.348, -1.156], [-9.115, 0.476, -0.616], [-6.076, 0.476, -0.616], [-3.038, 0.476, -0.616], [-7.596, 2.88, 0.616], [-4.557, 2.88, 0.616], [-1.519, 2.88, 0.616], [-9.115, 0.008, 1.156], [-6.076, 0.008, 1.156], [-3.038, 0.008, 1.156], [-9.115, 5.143, 1.445], [-6.076, 5.143, 1.445], [-3.038, 5.143, 1.445], [-9.115, 3.233, 1.775], [-6.076, 3.233, 1.775], [-3.038, 3.233, 1.775], [-9.115, 1.343, 2.462], [-6.076, 1.343, 2.462], [-3.038, 1.343, 2.462], [-7.596, 3.399, 3.178], [-4.557, 3.399, 3.178], [-1.519, 3.399, 3.178], [-7.596, 1.509, 3.866], [-4.557, 1.509, 3.866], [-1.519, 1.509, 3.866], [-9.115, 5.727, 4.196], [-6.076, 5.727, 4.196], [-3.038, 5.727, 4.196], [-7.596, 4.734, 4.484], [-4.557, 4.734, 4.484], [-1.519, 4.734, 4.484], [-9.116, 1.866, 5.038], [-6.081, 1.88, 5.037], [-3.033, 1.881, 5.04], [-7.592, 4.286, 6.272], [-4.559, 4.284, 6.285], [-1.521, 4.323, 6.287], [-9.115, 1.378, 6.782], [-6.076, 1.404, 6.79], [-3.045, 1.404, 6.794], [-4.56, 0.426, 7.113], [-7.591, 0.447, 7.205], [-1.528, 0.456, 7.21], [-9.103, 4.667, 7.41], [-3.051, 4.674, 7.434], [-6.076, 4.651, 7.434], [-9.107, 2.728, 8.082], [-3.02, 2.746, 8.112], [-6.109, 2.707, 8.139], [-7.6, 4.783, 8.81], [-1.559, 4.834, 8.845], [-4.554, 4.791, 8.868], [-1.466, 2.928, 9.381], [-4.536, 2.874, 9.428], [-7.63, 2.846, 9.489], [-4.524, 1.005, 9.816], [-1.621, 1.121, 10.178], [-7.666, 0.89, 10.198], [-7.521, 6.006, 10.201], [-1.74, 5.933, 10.372], [-4.604, 6.021, 10.387], [-9.115, 3.243, 10.625], [-6.063, 3.263, 10.639], [-2.993, 3.232, 10.734], [-3.214, 4.684, 12.06], [-2.094, 2.264, 12.27], [-5.744, 4.134, 12.311], [-5.123, 0.397, 12.331], [-8.726, 2.623, 12.378], [-7.626, 0.363, 12.421], [-3.04, 0.212, 13.458], [-1.111, 4.301, 13.52], [-0.68, 0.459, 13.614], [-4.237, 2.467, 13.625], [-7.811, 4.545, 13.676], [-6.649, 2.195, 13.686], [-3.228, 4.518, 14.796], [-2.173, 2.095, 14.858], [-5.22, 0.409, 14.863], [-8.836, 2.485, 14.885], [-5.69, 4.152, 14.91], [-9.25, 6.194, 14.927], [-7.791, 4.548, 16.182], [-0.707, 0.445, 16.146], [-4.239, 2.501, 16.154], [-1.091, 4.265, 16.198], [-3.093, 0.158, 16.185], [-6.647, 2.209, 16.228], [-8.733, 2.61, 17.471], [-3.163, 4.64, 17.435], [-5.179, 0.564, 17.451], [-7.668, 0.204, 17.481], [-2.097, 2.241, 17.451], [-5.641, 4.283, 17.467], [-1.083, 4.252, 18.718], [-3.103, 0.163, 18.706], [-6.652, 2.207, 18.73], [-7.798, 4.539, 18.774], [-0.704, 0.449, 18.762], [-4.249, 2.494, 18.749], [-9.257, 6.194, 20.044], [-2.168, 2.097, 20.007], [-5.721, 4.142, 20.027], [-8.807, 2.461, 20.03], [-3.236, 4.498, 20.0], [-5.262, 0.419, 20.014], [-7.809, 4.545, 21.293], [-0.696, 0.438, 21.282], [-4.255, 2.492, 21.251], [-1.079, 4.258, 21.332], [-3.11, 0.155, 21.299], [-6.663, 2.2, 21.323]]}, "structure_relaxed_in_r2scan": {"lattice_angstrom": [[-1.519, 6.128, 0.0], [-9.115, 0.0, 0.0], [-0.271, 1.299, 37.451]], "species": ["Ni", "Ni", "Nb", "Ni", "Nb", "Nb", "Ni", "Ni", "Ni", "Ni", "Ni", "Ni", "Nb", "Ni", "Ni", "Nb", "Nb", "Ni", "O", "O", "O", "Ga", "Ga", "Ga", "O", "O", "O", "Ga", "Ga", "Ga", "O", "O", "O", "O", "O", "O", "Ga", "Ga", "Ga", "O", "O", "O", "Ga", "Ga", "Ga", "O", "O", "O", "O", "O", "O", "Ga", "Ga", "Ga", "O", "O", "O", "Ga", "Ga", "Ga", "O", "O", "O", "O", "O", "O", "Ga", "Ga", "Ga", "O", "O", "O", "Ga", "Ga", "Ga", "O", "O", "O", "O", "O", "O", "Ga", "Ga", "Ga", "O", "O", "O", "Ga", "Ga", "Ga", "O", "O", "O", "O", "O", "O", "Ga", "Ga", "Ga", "O", "O", "O", "Ga", "Ga", "Ga", "O", "O", "O", "O", "O", "O", "Ga", "Ga", "Ga", "O", "O", "O", "Ga", "Ga", "Ga", "O", "O", "O", "O", "O", "O", "Ga", "Ga", "Ga", "O", "O", "O", "Ga", "Ga", "Ga", "O", "O", "O", "Ni", "Nb", "Nb", "Ni", "Ni", "Nb", "Ni", "Ni", "Ni", "Ni", "Ni", "Ni", "Nb", "Ni", "Nb", "Nb", "Ni", "Ni", "Ni", "Ni", "Ni", "Ni", "Ni", "Ni", "Ni", "Ni", "Ni", "Nb", "Nb", "Nb", "Ni", "Ni", "Ni", "Ni", "Ni", "Ni", "Ni", "Ni", "Ni", "Nb", "Nb", "Nb", "Ni", "Ni", "Ni", "Ni", "Ni", "Ni"], "cartesian_positions_angstrom": [[-2.904, 3.324, -14.93], [-6.463, 5.341, -14.921], [-1.801, 0.922, -14.891], [-8.461, 1.297, -14.874], [-5.398, 2.975, -14.881], [-8.92, 5.01, -14.79], [-4.0, 1.185, -13.698], [-4.352, 4.993, -13.697], [-6.396, 0.922, -13.63], [-0.828, 2.929, -13.599], [-1.93, 5.214, -13.574], [-7.578, 3.178, -13.52], [-3.034, 3.037, -12.463], [-1.855, 0.762, -12.411], [-5.528, 3.037, -12.313], [-6.404, 5.383, -12.309], [-8.507, 1.106, -12.294], [-8.929, 4.815, -12.051], [-7.644, 0.124, -10.718], [-4.588, 0.105, -10.61], [-1.523, 0.111, -10.61], [-7.511, 3.479, -10.396], [-1.286, 3.529, -10.392], [-4.629, 3.447, -10.179], [-8.984, 2.243, -10.162], [-2.962, 2.464, -10.173], [-6.11, 2.349, -9.749], [-3.008, 0.511, -9.507], [-6.107, 0.484, -9.418], [-9.168, 0.422, -9.407], [-7.596, 4.699, -8.829], [-1.477, 4.645, -8.831], [-4.555, 4.696, -8.789], [-4.52, 0.653, -8.113], [-7.621, 0.611, -8.093], [-1.52, 0.634, -8.075], [-6.076, 4.848, -7.436], [-9.104, 4.82, -7.441], [-3.046, 4.829, -7.424], [-9.106, 2.914, -7.161], [-3.04, 2.923, -7.157], [-6.074, 2.947, -7.056], [-7.588, 1.957, -6.797], [-4.557, 1.96, -6.786], [-1.518, 1.975, -6.785], [-1.519, 5.168, -6.272], [-7.596, 5.208, -6.266], [-4.555, 5.203, -6.257], [-7.6, 1.49, -5.025], [-4.553, 1.489, -5.021], [-1.518, 1.501, -5.024], [-1.519, 4.751, -4.484], [-7.596, 4.751, -4.484], [-4.557, 4.751, -4.484], [-9.115, 3.757, -4.196], [-6.076, 3.757, -4.196], [-3.038, 3.757, -4.196], [-9.115, 1.848, -3.866], [-6.076, 1.848, -3.866], [-3.038, 1.848, -3.866], [-1.519, 6.085, -3.178], [-7.596, 6.085, -3.178], [-4.557, 6.085, -3.178], [-7.596, 2.013, -2.462], [-4.557, 2.013, -2.462], [-1.519, 2.013, -2.462], [-7.596, 0.123, -1.775], [-4.557, 0.123, -1.775], [-1.519, 0.123, -1.775], [-9.115, 4.341, -1.445], [-6.076, 4.341, -1.445], [-3.038, 4.341, -1.445], [-7.596, 3.348, -1.156], [-4.557, 3.348, -1.156], [-1.519, 3.348, -1.156], [-9.115, 0.476, -0.616], [-6.076, 0.476, -0.616], [-3.038, 0.476, -0.616], [-7.596, 2.88, 0.616], [-4.557, 2.88, 0.616], [-1.519, 2.88, 0.616], [-9.115, 0.008, 1.156], [-6.076, 0.008, 1.156], [-3.038, 0.008, 1.156], [-9.115, 5.143, 1.445], [-6.076, 5.143, 1.445], [-3.038, 5.143, 1.445], [-9.115, 3.233, 1.775], [-6.076, 3.233, 1.775], [-3.038, 3.233, 1.775], [-9.115, 1.343, 2.462], [-6.076, 1.343, 2.462], [-3.038, 1.343, 2.462], [-7.596, 3.399, 3.178], [-4.557, 3.399, 3.178], [-1.519, 3.399, 3.178], [-7.596, 1.509, 3.866], [-4.557, 1.509, 3.866], [-1.519, 1.509, 3.866], [-9.115, 5.727, 4.196], [-6.076, 5.727, 4.196], [-3.038, 5.727, 4.196], [-7.596, 4.734, 4.484], [-4.557, 4.734, 4.484], [-1.519, 4.734, 4.484], [-9.116, 1.856, 5.024], [-6.081, 1.868, 5.021], [-3.034, 1.868, 5.025], [-7.598, 4.283, 6.258], [-4.556, 4.278, 6.267], [-1.518, 4.319, 6.273], [-9.115, 1.385, 6.785], [-6.077, 1.4, 6.787], [-3.046, 1.403, 6.797], [-4.56, 0.413, 7.056], [-7.593, 0.437, 7.159], [-1.527, 0.446, 7.161], [-9.106, 4.659, 7.425], [-3.048, 4.668, 7.441], [-6.077, 4.64, 7.436], [-9.113, 2.726, 8.076], [-3.012, 2.749, 8.094], [-6.114, 2.707, 8.114], [-7.597, 4.793, 8.789], [-1.56, 4.844, 8.832], [-4.556, 4.79, 8.829], [-1.465, 2.939, 9.408], [-4.526, 2.877, 9.419], [-7.625, 2.85, 9.508], [-4.522, 1.013, 9.749], [-1.648, 1.118, 10.163], [-7.671, 0.896, 10.178], [-7.52, 6.041, 10.181], [-1.752, 5.958, 10.395], [-4.64, 6.012, 10.396], [-9.11, 3.25, 10.61], [-6.046, 3.257, 10.611], [-2.989, 3.238, 10.718], [-3.222, 4.676, 12.052], [-2.123, 2.261, 12.295], [-5.748, 4.11, 12.308], [-5.102, 0.33, 12.314], [-8.774, 2.608, 12.414], [-7.594, 0.335, 12.464], [-3.053, 0.19, 13.521], [-1.104, 4.284, 13.573], [-0.687, 0.44, 13.599], [-4.234, 2.448, 13.63], [-7.798, 4.505, 13.698], [-6.63, 2.185, 13.702], [-3.229, 4.488, 14.792], [-2.17, 2.073, 14.875], [-5.232, 0.396, 14.883], [-8.83, 2.449, 14.893], [-5.686, 4.159, 14.922], [-9.246, 6.176, 14.931], [-7.798, 4.536, 16.206], [-0.709, 0.427, 16.14], [-4.237, 2.489, 16.158], [-1.091, 4.236, 16.183], [-3.089, 0.127, 16.165], [-6.64, 2.194, 16.225], [-8.734, 2.596, 17.471], [-3.156, 4.619, 17.425], [-5.18, 0.549, 17.444], [-7.668, 0.201, 17.473], [-2.092, 2.225, 17.435], [-5.641, 4.272, 17.45], [-1.079, 4.236, 18.713], [-3.106, 0.136, 18.692], [-6.655, 2.187, 18.734], [-7.796, 4.537, 18.761], [-0.709, 0.436, 18.74], [-4.248, 2.486, 18.719], [-9.266, 6.181, 20.028], [-2.168, 2.076, 19.982], [-5.722, 4.124, 20.009], [-8.81, 2.447, 20.018], [-3.235, 4.472, 19.98], [-5.262, 0.4, 20.003], [-7.813, 4.544, 21.288], [-0.696, 0.435, 21.269], [-4.262, 2.478, 21.229], [-1.078, 4.244, 21.313], [-3.104, 0.135, 21.247], [-6.666, 2.182, 21.294]]}}, {"contact_face": "(110)", "contact_strains_percent": [1.0, -7.0], "area_angstrom2": 55.9, "formula": "Ga48Nb16Ni40O72", "electron_barrier_eV": 0.24, "hole_barrier_eV": 3.94, "interface_energy_J_per_m2": 1.64, "k_mesh": [4, 4, 1], "largest_force_eV_per_angstrom": 0.082, "relaxation_settled": true, "thickest_mixed_layer_angstrom": 0.0, "contact_atoms": 56, "contact_atoms_over_3.6_angstrom_from_the_semiconductors": 36, "structure_from_the_learned_potential": {"lattice_angstrom": [[4.557, 6.128, 0.0], [-4.557, 6.128, 0.0], [1.786, 3.625, 35.237]], "species": ["Ni", "Ni", "Ni", "Ni", "Ni", "Ni", "Ni", "Ni", "Nb", "Nb", "Nb", "Ni", "Nb", "Ni", "O", "O", "O", "Ga", "Ga", "Ga", "O", "O", "O", "Ga", "Ga", "Ga", "O", "O", "O", "O", "O", "O", "Ga", "Ga", "Ga", "O", "O", "O", "Ga", "Ga", "Ga", "O", "O", "O", "O", "O", "O", "Ga", "Ga", "Ga", "O", "O", "O", "Ga", "Ga", "Ga", "O", "O", "O", "O", "O", "O", "Ga", "Ga", "Ga", "O", "O", "O", "Ga", "Ga", "Ga", "O", "O", "O", "O", "O", "O", "Ga", "Ga", "Ga", "O", "O", "O", "Ga", "Ga", "Ga", "O", "O", "O", "O", "O", "O", "Ga", "Ga", "Ga", "O", "O", "O", "Ga", "Ga", "Ga", "O", "O", "O", "O", "O", "O", "Ga", "Ga", "Ga", "O", "O", "O", "Ga", "Ga", "Ga", "O", "O", "O", "O", "O", "O", "Ga", "Ga", "Ga", "O", "O", "O", "Ga", "Ga", "Ga", "O", "O", "O", "Ni", "Nb", "Ni", "Nb", "Nb", "Nb", "Ni", "Ni", "Ni", "Ni", "Ni", "Ni", "Ni", "Ni", "Ni", "Ni", "Ni", "Ni", "Nb", "Nb", "Nb", "Nb", "Ni", "Ni", "Ni", "Ni", "Ni", "Ni", "Ni", "Ni", "Ni", "Ni", "Ni", "Ni", "Nb", "Nb", "Nb", "Nb", "Ni", "Ni", "Ni", "Ni"], "cartesian_positions_angstrom": [[-2.501, 3.842, -14.372], [-3.906, 6.887, -14.289], [2.129, 3.905, -14.096], [0.662, 6.976, -14.104], [2.992, 6.121, -13.581], [-1.6, 6.096, -13.542], [-0.062, 2.791, -13.366], [-0.158, 9.139, -13.188], [-3.783, 5.311, -12.475], [0.461, 5.125, -12.366], [-2.365, 8.147, -12.368], [-1.685, 4.058, -12.294], [2.092, 7.909, -12.241], [2.929, 4.61, -11.815], [-3.203, 6.496, -10.949], [2.942, 6.421, -10.797], [0.095, 6.146, -10.692], [-0.06, 9.533, -10.446], [1.476, 3.476, -10.166], [-1.475, 3.438, -10.159], [-1.555, 8.316, -10.118], [1.479, 8.419, -10.073], [-0.001, 2.41, -9.676], [-0.043, 0.508, -9.516], [-1.49, 6.555, -9.463], [1.518, 6.575, -9.397], [-0.005, 10.82, -8.947], [-1.546, 4.728, -8.822], [1.523, 4.691, -8.745], [-3.045, 6.739, -8.173], [-0.004, 6.753, -8.115], [3.038, 6.753, -8.116], [-3.057, 4.838, -7.457], [3.045, 4.825, -7.427], [0.009, 4.844, -7.346], [1.526, 9.046, -7.222], [-1.528, 9.034, -7.22], [0.001, 2.949, -7.05], [-3.043, 8.061, -6.813], [0.0, 8.105, -6.8], [3.038, 8.088, -6.784], [-1.541, 5.21, -6.276], [0.0, 11.296, -6.297], [1.54, 5.232, -6.254], [3.032, 7.6, -5.036], [0.0, 7.624, -5.051], [-3.034, 7.599, -5.05], [-1.519, 4.751, -4.484], [0.0, 10.878, -4.484], [1.519, 4.751, -4.484], [-1.519, 9.885, -4.196], [0.0, 3.757, -4.196], [1.519, 9.885, -4.196], [-1.519, 7.976, -3.866], [0.0, 1.848, -3.866], [1.519, 7.976, -3.866], [-1.519, 6.085, -3.178], [0.0, 12.213, -3.178], [1.519, 6.085, -3.178], [3.038, 8.141, -2.462], [0.0, 8.141, -2.462], [-3.038, 8.141, -2.462], [3.038, 6.251, -1.775], [0.0, 6.251, -1.775], [-3.038, 6.251, -1.775], [3.038, 4.341, -1.445], [0.0, 4.341, -1.445], [-3.038, 4.341, -1.445], [-1.519, 3.348, -1.156], [0.0, 9.476, -1.156], [1.519, 3.348, -1.156], [-1.519, 6.604, -0.616], [0.0, 0.476, -0.616], [1.519, 6.604, -0.616], [-1.519, 2.88, 0.616], [0.0, 9.008, 0.616], [1.519, 2.88, 0.616], [-1.519, 6.136, 1.156], [0.0, 0.008, 1.156], [1.519, 6.136, 1.156], [3.038, 5.143, 1.445], [0.0, 5.143, 1.445], [-3.038, 5.143, 1.445], [-1.519, 9.361, 1.775], [0.0, 3.233, 1.775], [1.519, 9.361, 1.775], [-1.519, 7.471, 2.462], [0.0, 1.343, 2.462], [1.519, 7.471, 2.462], [-1.519, 3.399, 3.178], [0.0, 9.527, 3.178], [1.519, 3.399, 3.178], [3.038, 7.636, 3.866], [0.0, 7.636, 3.866], [-3.038, 7.636, 3.866], [3.038, 5.727, 4.196], [0.0, 5.727, 4.196], [-3.038, 5.727, 4.196], [-1.519, 4.734, 4.484], [0.0, 10.861, 4.484], [1.519, 4.734, 4.484], [-1.524, 8.013, 5.051], [-0.001, 1.86, 5.051], [1.525, 8.012, 5.037], [-1.54, 4.253, 6.254], [-0.001, 10.445, 6.298], [1.541, 4.274, 6.275], [1.52, 7.526, 6.784], [0.0, 1.378, 6.799], [-1.514, 7.551, 6.814], [0.0, 6.534, 7.047], [-3.029, 6.578, 7.219], [3.032, 6.566, 7.222], [-0.009, 4.64, 7.345], [-3.045, 4.659, 7.428], [3.056, 4.645, 7.456], [1.52, 8.862, 8.116], [0.003, 2.733, 8.112], [-1.511, 8.872, 8.173], [-1.525, 4.795, 8.744], [1.547, 4.756, 8.819], [0.004, 10.92, 8.952], [-1.518, 2.912, 9.397], [1.487, 2.931, 9.462], [0.044, 8.974, 9.518], [0.009, 7.072, 9.666], [3.083, 7.196, 10.074], [-3.001, 7.298, 10.12], [1.484, 6.049, 10.152], [-1.47, 6.011, 10.162], [0.061, 12.21, 10.444], [-0.092, 3.344, 10.687], [1.618, 9.189, 10.798], [-1.345, 9.104, 10.954], [-2.941, 4.874, 11.813], [2.456, 7.703, 12.244], [1.691, 5.423, 12.285], [-2.19, 7.455, 12.37], [-0.463, 4.363, 12.362], [-0.778, 10.298, 12.477], [0.155, 0.347, 13.186], [0.07, 6.692, 13.358], [1.594, 3.386, 13.538], [1.563, 9.493, 13.584], [-0.664, 2.511, 14.101], [-2.127, 5.576, 14.091], [-0.654, 8.724, 14.288], [2.494, 5.64, 14.368], [1.555, 7.709, 15.107], [-3.009, 7.665, 15.005], [0.205, 10.859, 15.092], [0.181, 4.704, 15.028], [-2.051, 3.774, 15.929], [2.487, 3.783, 15.968], [3.875, 6.87, 15.945], [-0.737, 6.822, 15.904], [0.2, 9.009, 16.753], [0.212, 2.89, 16.742], [-2.967, 5.917, 16.767], [1.579, 5.937, 16.779], [-2.196, 8.066, 17.601], [2.364, 8.087, 17.62], [-0.578, 11.17, 17.631], [-0.58, 5.021, 17.615], [-2.989, 4.088, 18.495], [1.579, 4.097, 18.483], [0.191, 1.064, 18.468], [0.203, 7.172, 18.457], [-2.098, 6.236, 19.288], [2.515, 6.283, 19.33], [-0.729, 3.204, 19.312], [-0.71, 9.323, 19.266], [0.232, 11.572, 20.231], [0.225, 5.401, 20.13], [1.576, 2.251, 20.145], [1.6, 8.404, 20.209]]}, "structure_relaxed_in_r2scan": {"lattice_angstrom": [[4.557, 6.128, 0.0], [-4.557, 6.128, 0.0], [1.709, 3.628, 35.258]], "species": ["Ni", "Ni", "Ni", "Ni", "Ni", "Ni", "Ni", "Ni", "Nb", "Nb", "Nb", "Ni", "Nb", "Ni", "O", "O", "O", "Ga", "Ga", "Ga", "O", "O", "O", "Ga", "Ga", "Ga", "O", "O", "O", "O", "O", "O", "Ga", "Ga", "Ga", "O", "O", "O", "Ga", "Ga", "Ga", "O", "O", "O", "O", "O", "O", "Ga", "Ga", "Ga", "O", "O", "O", "Ga", "Ga", "Ga", "O", "O", "O", "O", "O", "O", "Ga", "Ga", "Ga", "O", "O", "O", "Ga", "Ga", "Ga", "O", "O", "O", "O", "O", "O", "Ga", "Ga", "Ga", "O", "O", "O", "Ga", "Ga", "Ga", "O", "O", "O", "O", "O", "O", "Ga", "Ga", "Ga", "O", "O", "O", "Ga", "Ga", "Ga", "O", "O", "O", "O", "O", "O", "Ga", "Ga", "Ga", "O", "O", "O", "Ga", "Ga", "Ga", "O", "O", "O", "O", "O", "O", "Ga", "Ga", "Ga", "O", "O", "O", "Ga", "Ga", "Ga", "O", "O", "O", "Ni", "Nb", "Ni", "Nb", "Nb", "Nb", "Ni", "Ni", "Ni", "Ni", "Ni", "Ni", "Ni", "Ni", "Ni", "Ni", "Ni", "Ni", "Nb", "Nb", "Nb", "Nb", "Ni", "Ni", "Ni", "Ni", "Ni", "Ni", "Ni", "Ni", "Ni", "Ni", "Ni", "Ni", "Nb", "Nb", "Nb", "Nb", "Ni", "Ni", "Ni", "Ni"], "cartesian_positions_angstrom": [[-2.407, 3.834, -14.36], [-3.893, 6.896, -14.264], [2.194, 3.889, -14.11], [0.707, 7.006, -14.1], [3.036, 6.072, -13.602], [-1.535, 6.104, -13.547], [-0.025, 2.844, -13.39], [-0.141, 9.127, -13.192], [-3.697, 5.282, -12.489], [0.533, 5.166, -12.38], [-2.37, 8.131, -12.394], [-1.619, 4.092, -12.242], [2.28, 7.912, -12.307], [3.004, 4.599, -11.797], [-3.184, 6.466, -10.888], [2.946, 6.423, -10.809], [0.078, 6.083, -10.644], [-0.039, 9.512, -10.45], [1.479, 3.478, -10.176], [-1.505, 3.432, -10.118], [-1.552, 8.317, -10.117], [1.476, 8.405, -10.046], [-0.004, 2.417, -9.657], [-0.041, 0.515, -9.514], [-1.51, 6.531, -9.514], [1.498, 6.575, -9.411], [-0.01, 10.833, -8.894], [-1.555, 4.723, -8.774], [1.528, 4.691, -8.73], [-3.05, 6.754, -8.146], [-0.014, 6.754, -8.097], [3.027, 6.764, -8.109], [-3.07, 4.862, -7.452], [3.048, 4.841, -7.44], [0.002, 4.866, -7.357], [1.518, 9.066, -7.162], [-1.527, 9.054, -7.164], [-0.006, 2.968, -7.012], [-3.047, 8.078, -6.818], [-0.004, 8.102, -6.804], [3.035, 8.096, -6.789], [-1.544, 5.221, -6.252], [-0.008, 11.32, -6.271], [1.537, 5.238, -6.24], [3.033, 7.62, -5.023], [0.0, 7.639, -5.034], [-3.036, 7.623, -5.036], [-1.519, 4.751, -4.484], [0.0, 10.878, -4.484], [1.519, 4.751, -4.484], [-1.519, 9.885, -4.196], [0.0, 3.757, -4.196], [1.519, 9.885, -4.196], [-1.519, 7.976, -3.866], [0.0, 1.848, -3.866], [1.519, 7.976, -3.866], [-1.519, 6.085, -3.178], [0.0, 12.213, -3.178], [1.519, 6.085, -3.178], [3.038, 8.141, -2.462], [0.0, 8.141, -2.462], [-3.038, 8.141, -2.462], [3.038, 6.251, -1.775], [0.0, 6.251, -1.775], [-3.038, 6.251, -1.775], [3.038, 4.341, -1.445], [0.0, 4.341, -1.445], [-3.038, 4.341, -1.445], [-1.519, 3.348, -1.156], [0.0, 9.476, -1.156], [1.519, 3.348, -1.156], [-1.519, 6.604, -0.616], [0.0, 0.476, -0.616], [1.519, 6.604, -0.616], [-1.519, 2.88, 0.616], [0.0, 9.008, 0.616], [1.519, 2.88, 0.616], [-1.519, 6.136, 1.156], [0.0, 0.008, 1.156], [1.519, 6.136, 1.156], [3.038, 5.143, 1.445], [0.0, 5.143, 1.445], [-3.038, 5.143, 1.445], [-1.519, 9.361, 1.775], [0.0, 3.233, 1.775], [1.519, 9.361, 1.775], [-1.519, 7.471, 2.462], [0.0, 1.343, 2.462], [1.519, 7.471, 2.462], [-1.519, 3.399, 3.178], [0.0, 9.527, 3.178], [1.519, 3.399, 3.178], [3.038, 7.636, 3.866], [0.0, 7.636, 3.866], [-3.038, 7.636, 3.866], [3.038, 5.727, 4.196], [0.0, 5.727, 4.196], [-3.038, 5.727, 4.196], [-1.519, 4.734, 4.484], [0.0, 10.861, 4.484], [1.519, 4.734, 4.484], [-1.521, 7.99, 5.035], [0.0, 1.844, 5.033], [1.525, 7.992, 5.023], [-1.534, 4.245, 6.24], [0.01, 10.419, 6.271], [1.547, 4.262, 6.252], [1.526, 7.515, 6.789], [0.008, 1.382, 6.804], [-1.507, 7.534, 6.817], [0.009, 6.515, 7.012], [-3.027, 6.557, 7.164], [3.043, 6.546, 7.163], [0.001, 4.617, 7.356], [-3.045, 4.642, 7.44], [3.073, 4.622, 7.452], [1.536, 8.847, 8.109], [0.02, 2.729, 8.096], [-1.502, 8.858, 8.145], [-1.522, 4.792, 8.728], [1.561, 4.76, 8.775], [0.016, 10.905, 8.894], [-1.492, 2.909, 9.411], [1.517, 2.952, 9.512], [0.049, 8.967, 9.513], [0.012, 7.065, 9.655], [3.09, 7.207, 10.047], [-2.998, 7.294, 10.115], [1.513, 6.05, 10.119], [-1.471, 6.006, 10.174], [0.048, 12.226, 10.45], [-0.069, 3.401, 10.644], [1.62, 9.188, 10.808], [-1.362, 9.142, 10.89], [-2.989, 4.886, 11.796], [2.293, 7.699, 12.306], [1.637, 5.392, 12.242], [-2.17, 7.482, 12.392], [-0.516, 4.32, 12.381], [-0.843, 10.329, 12.488], [0.16, 0.357, 13.192], [0.044, 6.641, 13.389], [1.555, 3.38, 13.547], [1.544, 9.541, 13.601], [-0.686, 2.477, 14.098], [-2.174, 5.596, 14.11], [-0.642, 8.716, 14.263], [2.429, 5.651, 14.359], [1.536, 7.726, 15.098], [-3.027, 7.673, 15.025], [0.168, 10.876, 15.083], [0.144, 4.692, 15.036], [-2.058, 3.784, 15.929], [2.48, 3.788, 15.958], [3.84, 6.874, 15.946], [-0.766, 6.825, 15.918], [0.174, 9.013, 16.763], [0.186, 2.892, 16.759], [-2.985, 5.916, 16.786], [1.556, 5.928, 16.79], [-2.226, 8.074, 17.619], [2.326, 8.084, 17.617], [-0.599, 11.166, 17.638], [-0.594, 5.028, 17.64], [-3.011, 4.092, 18.498], [1.558, 4.099, 18.494], [0.16, 1.068, 18.47], [0.177, 7.184, 18.467], [-2.107, 6.238, 19.31], [2.498, 6.287, 19.339], [-0.767, 3.2, 19.327], [-0.747, 9.324, 19.299], [0.201, 11.567, 20.232], [0.195, 5.386, 20.159], [1.563, 2.236, 20.173], [1.588, 8.42, 20.221]]}}, {"contact_face": "(110)", "contact_strains_percent": [1.0, -7.0], "area_angstrom2": 55.9, "formula": "Ga48Nb20Ni50O72", "electron_barrier_eV": 0.28, "hole_barrier_eV": 3.9, "interface_energy_J_per_m2": 1.7, "rough_electron_barriers_at_the_semiconductors_upper_and_lower_faces_from_the_field_in_its_middle_eV": [0.37, 0.2], "k_mesh": [4, 4, 1], "largest_force_eV_per_angstrom": 0.079, "relaxation_settled": true, "thickest_mixed_layer_angstrom": 0.0, "contact_atoms": 70, "contact_atoms_over_3.6_angstrom_from_the_semiconductors": 48, "structure_from_the_learned_potential": {"lattice_angstrom": [[4.557, 6.128, 0.0], [-4.557, 6.128, 0.0], [-0.132, -4.112, 38.234]], "species": ["Ni", "Ni", "Ni", "Ni", "Ni", "Ni", "Ni", "Ni", "Nb", "Nb", "Nb", "Nb", "Ni", "Ni", "O", "O", "O", "Ga", "Ga", "Ga", "O", "O", "O", "Ga", "Ga", "Ga", "O", "O", "O", "O", "O", "O", "Ga", "Ga", "Ga", "O", "O", "O", "Ga", "Ga", "Ga", "O", "O", "O", "O", "O", "O", "Ga", "Ga", "Ga", "O", "O", "O", "Ga", "Ga", "Ga", "O", "O", "O", "O", "O", "O", "Ga", "Ga", "Ga", "O", "O", "O", "Ga", "Ga", "Ga", "O", "O", "O", "O", "O", "O", "Ga", "Ga", "Ga", "O", "O", "O", "Ga", "Ga", "Ga", "O", "O", "O", "O", "O", "O", "Ga", "Ga", "Ga", "O", "O", "O", "Ga", "Ga", "Ga", "O", "O", "O", "O", "O", "O", "Ga", "Ga", "Ga", "O", "O", "O", "Ga", "Ga", "Ga", "O", "O", "O", "O", "O", "O", "Ga", "Ga", "Ga", "O", "O", "Ga", "O", "Ga", "Ga", "O", "O", "O", "Nb", "Nb", "Nb", "Nb", "Ni", "Ni", "Ni", "Ni", "Ni", "Ni", "Ni", "Ni", "Ni", "Ni", "Ni", "Ni", "Nb", "Nb", "Nb", "Nb", "Ni", "Ni", "Ni", "Ni", "Ni", "Ni", "Ni", "Ni", "Ni", "Ni", "Ni", "Ni", "Nb", "Nb", "Nb", "Nb", "Ni", "Ni", "Ni", "Ni", "Ni", "Ni", "Ni", "Ni", "Ni", "Ni", "Ni", "Ni", "Nb", "Nb", "Nb", "Nb", "Ni", "Ni", "Ni", "Ni"], "cartesian_positions_angstrom": [[-3.991, 6.081, -14.154], [2.096, 9.148, -14.141], [2.118, 2.983, -14.086], [0.712, 5.91, -14.053], [3.007, 7.134, -13.442], [-0.295, 3.651, -13.418], [-1.524, 6.925, -13.395], [-0.074, 9.966, -13.246], [-2.573, 4.955, -12.486], [0.741, 1.664, -12.365], [2.517, 5.088, -12.339], [0.722, 7.714, -12.343], [-1.602, 8.797, -11.842], [-0.058, 5.157, -11.788], [-3.158, 6.22, -10.892], [2.979, 6.034, -10.665], [0.066, 6.577, -10.612], [-1.417, 3.51, -10.469], [0.016, 9.62, -10.317], [1.411, 3.56, -10.236], [-0.004, 2.206, -10.207], [1.601, 8.492, -10.193], [-1.58, 8.514, -9.819], [-0.019, 0.395, -9.489], [-1.518, 6.628, -9.443], [1.539, 6.65, -9.368], [-1.508, 4.713, -8.892], [0.022, 10.788, -8.865], [1.487, 4.711, -8.765], [-3.06, 6.74, -8.172], [3.061, 6.757, -8.136], [0.001, 6.775, -8.074], [-3.022, 4.808, -7.462], [-0.009, 4.845, -7.413], [3.023, 4.816, -7.39], [0.007, 2.913, -7.234], [1.527, 9.026, -7.237], [-1.53, 9.052, -7.125], [-3.046, 8.066, -6.811], [3.051, 8.099, -6.798], [0.0, 8.108, -6.769], [-1.531, 5.173, -6.288], [0.012, 11.298, -6.299], [1.515, 5.216, -6.262], [3.04, 7.617, -5.053], [0.003, 7.61, -5.032], [-3.044, 7.601, -5.055], [-1.519, 4.751, -4.484], [0.0, 10.878, -4.484], [1.519, 4.751, -4.484], [-1.519, 9.885, -4.196], [0.0, 3.757, -4.196], [1.519, 9.885, -4.196], [-1.519, 7.976, -3.866], [0.0, 1.848, -3.866], [1.519, 7.976, -3.866], [-1.519, 6.085, -3.178], [0.0, 12.213, -3.178], [1.519, 6.085, -3.178], [3.038, 8.141, -2.462], [0.0, 8.141, -2.462], [-3.038, 8.141, -2.462], [3.038, 6.251, -1.775], [0.0, 6.251, -1.775], [-3.038, 6.251, -1.775], [3.038, 4.341, -1.445], [0.0, 4.341, -1.445], [-3.038, 4.341, -1.445], [-1.519, 3.348, -1.156], [0.0, 9.476, -1.156], [1.519, 3.348, -1.156], [-1.519, 6.604, -0.616], [0.0, 0.476, -0.616], [1.519, 6.604, -0.616], [-1.519, 2.88, 0.616], [0.0, 9.008, 0.616], [1.519, 2.88, 0.616], [-1.519, 6.136, 1.156], [0.0, 0.008, 1.156], [1.519, 6.136, 1.156], [3.038, 5.143, 1.445], [0.0, 5.143, 1.445], [-3.038, 5.143, 1.445], [-1.519, 9.361, 1.775], [0.0, 3.233, 1.775], [1.519, 9.361, 1.775], [-1.519, 7.471, 2.462], [0.0, 1.343, 2.462], [1.519, 7.471, 2.462], [-1.519, 3.399, 3.178], [0.0, 9.527, 3.178], [1.519, 3.399, 3.178], [3.038, 7.636, 3.866], [0.0, 7.636, 3.866], [-3.038, 7.636, 3.866], [3.038, 5.727, 4.196], [0.0, 5.727, 4.196], [-3.038, 5.727, 4.196], [-1.519, 4.734, 4.484], [0.0, 10.861, 4.484], [1.519, 4.734, 4.484], [-1.519, 7.992, 5.045], [0.004, 1.872, 5.042], [1.516, 8.024, 5.039], [-1.524, 4.333, 6.306], [0.015, 10.429, 6.292], [1.509, 4.253, 6.249], [-1.517, 7.495, 6.785], [0.0, 1.385, 6.79], [1.521, 7.559, 6.792], [3.028, 6.557, 7.098], [0.014, 6.578, 7.193], [-3.039, 6.573, 7.24], [3.02, 4.658, 7.366], [0.005, 4.659, 7.424], [-3.025, 4.664, 7.478], [0.013, 2.731, 8.099], [-1.525, 8.84, 8.106], [1.528, 8.869, 8.148], [1.512, 4.804, 8.724], [0.006, 10.916, 8.854], [-1.492, 4.781, 8.968], [1.527, 2.823, 9.39], [-0.043, 9.048, 9.414], [-1.461, 2.878, 9.49], [3.124, 7.13, 9.823], [-0.037, 7.219, 10.068], [1.585, 6.052, 10.113], [-3.052, 7.101, 10.207], [-0.072, 12.014, 10.37], [-1.47, 6.002, 10.537], [-1.603, 9.52, 10.636], [0.146, 3.116, 10.735], [1.43, 9.235, 10.773], [2.116, 4.417, 12.165], [0.457, 1.709, 12.197], [0.66, 7.544, 12.205], [-2.733, 4.335, 12.335], [-0.299, 11.657, 12.88], [-0.458, 5.432, 12.939], [-1.734, 8.392, 13.144], [-1.719, 2.336, 13.255], [-2.596, 6.312, 13.832], [1.993, 6.296, 13.862], [0.52, 3.328, 13.932], [0.392, 9.342, 13.939], [2.859, 4.206, 14.696], [-0.338, 7.183, 14.723], [-0.307, 1.108, 14.75], [-1.704, 4.215, 14.787], [0.577, 11.216, 15.58], [0.58, 5.094, 15.627], [1.913, 8.124, 15.643], [-2.616, 8.136, 15.598], [2.853, 5.98, 16.438], [-1.723, 5.992, 16.46], [-0.328, 2.912, 16.434], [-0.345, 9.045, 16.427], [0.466, 0.764, 17.292], [0.446, 6.892, 17.305], [2.055, 3.829, 17.29], [-2.503, 3.836, 17.286], [-0.332, 10.873, 18.14], [-0.33, 4.737, 18.144], [2.849, 7.814, 18.146], [-1.714, 7.816, 18.146], [0.584, 8.712, 18.987], [0.586, 2.583, 18.991], [1.928, 5.648, 18.99], [-2.628, 5.645, 18.992], [-1.715, 9.614, 19.828], [-1.71, 3.492, 19.834], [4.224, 6.553, 19.827], [-0.335, 6.542, 19.823], [0.451, 10.527, 20.666], [0.463, 4.404, 20.684], [-2.493, 7.458, 20.676], [2.054, 7.472, 20.679], [-0.324, 8.356, 21.51], [-0.331, 2.257, 21.54], [2.832, 5.324, 21.527], [-1.693, 5.321, 21.562], [0.579, 6.217, 22.393], [-3.974, 6.217, 22.36], [1.919, 3.145, 22.354], [1.936, 9.308, 22.369], [-1.69, 7.128, 23.266], [2.848, 7.134, 23.207], [-0.321, 10.177, 23.109], [-0.276, 4.028, 23.261]]}, "structure_relaxed_in_r2scan": {"lattice_angstrom": [[4.557, 6.128, 0.0], [-4.557, 6.128, 0.0], [-0.136, -4.049, 38.272]], "species": ["Ni", "Ni", "Ni", "Ni", "Ni", "Ni", "Ni", "Ni", "Nb", "Nb", "Nb", "Nb", "Ni", "Ni", "O", "O", "O", "Ga", "Ga", "Ga", "O", "O", "O", "Ga", "Ga", "Ga", "O", "O", "O", "O", "O", "O", "Ga", "Ga", "Ga", "O", "O", "O", "Ga", "Ga", "Ga", "O", "O", "O", "O", "O", "O", "Ga", "Ga", "Ga", "O", "O", "O", "Ga", "Ga", "Ga", "O", "O", "O", "O", "O", "O", "Ga", "Ga", "Ga", "O", "O", "O", "Ga", "Ga", "Ga", "O", "O", "O", "O", "O", "O", "Ga", "Ga", "Ga", "O", "O", "O", "Ga", "Ga", "Ga", "O", "O", "O", "O", "O", "O", "Ga", "Ga", "Ga", "O", "O", "O", "Ga", "Ga", "Ga", "O", "O", "O", "O", "O", "O", "Ga", "Ga", "Ga", "O", "O", "O", "Ga", "Ga", "Ga", "O", "O", "O", "O", "O", "O", "Ga", "Ga", "Ga", "O", "O", "Ga", "O", "Ga", "Ga", "O", "O", "O", "Nb", "Nb", "Nb", "Nb", "Ni", "Ni", "Ni", "Ni", "Ni", "Ni", "Ni", "Ni", "Ni", "Ni", "Ni", "Ni", "Nb", "Nb", "Nb", "Nb", "Ni", "Ni", "Ni", "Ni", "Ni", "Ni", "Ni", "Ni", "Ni", "Ni", "Ni", "Ni", "Nb", "Nb", "Nb", "Nb", "Ni", "Ni", "Ni", "Ni", "Ni", "Ni", "Ni", "Ni", "Ni", "Ni", "Ni", "Ni", "Nb", "Nb", "Nb", "Nb", "Ni", "Ni", "Ni", "Ni"], "cartesian_positions_angstrom": [[-4.023, 6.041, -14.158], [2.148, 9.102, -14.161], [2.127, 2.932, -14.102], [0.733, 5.878, -14.067], [3.008, 7.068, -13.465], [-0.245, 3.656, -13.426], [-1.495, 6.883, -13.383], [-0.046, 9.918, -13.299], [-2.526, 4.902, -12.523], [0.753, 1.644, -12.38], [2.546, 5.02, -12.358], [0.736, 7.661, -12.331], [-1.518, 8.777, -11.847], [0.021, 5.13, -11.76], [-3.103, 6.282, -10.837], [2.966, 6.052, -10.67], [0.048, 6.557, -10.587], [-1.46, 3.537, -10.451], [0.033, 9.613, -10.303], [1.431, 3.561, -10.256], [-0.018, 2.234, -10.201], [1.592, 8.466, -10.123], [-1.584, 8.518, -9.779], [-0.031, 0.406, -9.531], [-1.566, 6.632, -9.481], [1.54, 6.644, -9.367], [-1.512, 4.734, -8.826], [0.016, 10.804, -8.841], [1.492, 4.71, -8.742], [-3.08, 6.757, -8.137], [3.062, 6.765, -8.113], [0.008, 6.782, -8.045], [-3.025, 4.845, -7.46], [-0.016, 4.876, -7.421], [3.025, 4.834, -7.407], [-0.001, 2.942, -7.162], [1.524, 9.062, -7.156], [-1.53, 9.075, -7.062], [-3.049, 8.083, -6.816], [3.046, 8.105, -6.803], [-0.002, 8.115, -6.773], [-1.533, 5.205, -6.255], [0.005, 11.316, -6.274], [1.517, 5.228, -6.242], [3.04, 7.635, -5.032], [0.003, 7.631, -5.011], [-3.045, 7.626, -5.034], [-1.519, 4.751, -4.484], [0.0, 10.878, -4.484], [1.519, 4.751, -4.484], [-1.519, 9.885, -4.196], [0.0, 3.757, -4.196], [1.519, 9.885, -4.196], [-1.519, 7.976, -3.866], [0.0, 1.848, -3.866], [1.519, 7.976, -3.866], [-1.519, 6.085, -3.178], [0.0, 12.213, -3.178], [1.519, 6.085, -3.178], [3.038, 8.141, -2.462], [0.0, 8.141, -2.462], [-3.038, 8.141, -2.462], [3.038, 6.251, -1.775], [0.0, 6.251, -1.775], [-3.038, 6.251, -1.775], [3.038, 4.341, -1.445], [0.0, 4.341, -1.445], [-3.038, 4.341, -1.445], [-1.519, 3.348, -1.156], [0.0, 9.476, -1.156], [1.519, 3.348, -1.156], [-1.519, 6.604, -0.616], [0.0, 0.476, -0.616], [1.519, 6.604, -0.616], [-1.519, 2.88, 0.616], [0.0, 9.008, 0.616], [1.519, 2.88, 0.616], [-1.519, 6.136, 1.156], [0.0, 0.008, 1.156], [1.519, 6.136, 1.156], [3.038, 5.143, 1.445], [0.0, 5.143, 1.445], [-3.038, 5.143, 1.445], [-1.519, 9.361, 1.775], [0.0, 3.233, 1.775], [1.519, 9.361, 1.775], [-1.519, 7.471, 2.462], [0.0, 1.343, 2.462], [1.519, 7.471, 2.462], [-1.519, 3.399, 3.178], [0.0, 9.527, 3.178], [1.519, 3.399, 3.178], [3.038, 7.636, 3.866], [0.0, 7.636, 3.866], [-3.038, 7.636, 3.866], [3.038, 5.727, 4.196], [0.0, 5.727, 4.196], [-3.038, 5.727, 4.196], [-1.519, 4.734, 4.484], [0.0, 10.861, 4.484], [1.519, 4.734, 4.484], [-1.521, 7.972, 5.027], [0.001, 1.848, 5.018], [1.512, 7.994, 5.021], [-1.542, 4.287, 6.263], [-0.001, 10.409, 6.271], [1.501, 4.236, 6.23], [-1.53, 7.485, 6.791], [-0.015, 1.357, 6.784], [1.504, 7.53, 6.796], [3.013, 6.518, 7.033], [-0.006, 6.54, 7.135], [-3.05, 6.533, 7.16], [3.008, 4.628, 7.389], [-0.025, 4.616, 7.42], [-3.037, 4.627, 7.48], [-0.004, 2.702, 8.057], [-1.543, 8.82, 8.099], [1.486, 8.839, 8.123], [1.478, 4.779, 8.71], [-0.022, 10.896, 8.841], [-1.52, 4.75, 8.86], [1.489, 2.807, 9.391], [-0.082, 9.044, 9.472], [-1.516, 2.844, 9.479], [3.067, 7.089, 9.752], [-0.054, 7.198, 10.086], [1.549, 6.021, 10.12], [-3.084, 7.099, 10.148], [-0.101, 12.028, 10.374], [-1.509, 5.977, 10.491], [-1.656, 9.502, 10.639], [0.048, 3.07, 10.661], [1.43, 9.221, 10.75], [2.184, 4.461, 12.226], [0.452, 1.779, 12.189], [0.742, 7.61, 12.227], [-2.649, 4.366, 12.354], [-0.241, 11.699, 12.86], [-0.333, 5.44, 13.004], [-1.702, 8.433, 13.146], [-1.681, 2.36, 13.261], [-2.53, 6.344, 13.84], [2.039, 6.323, 13.896], [0.553, 3.339, 13.939], [0.4, 9.371, 13.94], [2.894, 4.226, 14.717], [-0.3, 7.207, 14.738], [-0.269, 1.124, 14.761], [-1.662, 4.236, 14.788], [0.623, 11.235, 15.579], [0.619, 5.119, 15.653], [1.937, 8.152, 15.654], [-2.592, 8.161, 15.614], [2.876, 6.009, 16.447], [-1.698, 6.021, 16.461], [-0.296, 2.941, 16.454], [-0.307, 9.074, 16.446], [0.482, 0.788, 17.299], [0.466, 6.917, 17.32], [2.089, 3.851, 17.303], [-2.467, 3.864, 17.297], [-0.305, 10.891, 18.148], [-0.304, 4.756, 18.157], [2.873, 7.834, 18.153], [-1.689, 7.834, 18.157], [0.623, 8.738, 19.003], [0.621, 2.6, 19.005], [1.949, 5.67, 19.011], [-2.611, 5.666, 19.002], [-1.692, 9.636, 19.859], [-1.687, 3.511, 19.863], [4.248, 6.571, 19.85], [-0.304, 6.565, 19.848], [0.473, 10.548, 20.697], [0.475, 4.424, 20.708], [-2.461, 7.476, 20.7], [2.086, 7.492, 20.71], [-0.3, 8.382, 21.537], [-0.303, 2.276, 21.555], [2.851, 5.338, 21.556], [-1.671, 5.333, 21.575], [0.611, 6.247, 22.407], [-3.942, 6.239, 22.382], [1.925, 3.168, 22.382], [1.956, 9.334, 22.407], [-1.683, 7.139, 23.282], [2.874, 7.159, 23.234], [-0.302, 10.206, 23.155], [-0.263, 4.057, 23.294]]}}], "notes_on_the_results": {"notes": ["at electron barriers under 0.31 eV the Fermi level is inside r²SCAN's own conduction band, whose electrons may hold the barrier up", "the search could add or remove atoms at the chemical potentials given, as if from a reservoir, and the interface energy includes what that gained; had the two crystals been their only source, with pure elements left over, the same cells would give 1.86 J/m², or less if those elements reacted in turn", "the valence edge is the highest level on the k-mesh, without spin–orbit coupling, so the gap and the hole barrier may be a little over this method's converged values"]}, "run_times": ["structure search with the learned potential PET-MAD, 4 runs (176 to 264 atoms): 880 to 1,528 s each on 16 vCPUs (AMD EPYC, Intel Xeon).", "r²SCAN relaxation, 4 runs (176 to 264 atoms): 351 to 924 s each on 16 vCPUs (Intel Xeon).", "r²SCAN single point (264 atoms): 1,226 s on 60 vCPUs (Intel Xeon).", "r²SCAN single point, 3 runs (176 to 190 atoms): 314 to 535 s each on 16 vCPUs (Intel Xeon)."]}